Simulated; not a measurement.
{"formula": "USe2Cl", "space_group": "Cmcm", "property": "electric field gradients and quadrupole couplings", "method": {"name": "r²SCAN+rVV10", "program": "dft", "known_error": "In our tests on 74 crystals, none a known magnet or with a U, 83 quadrupole couplings lay typically 10% from the measured ones, but small ones can be far off, and in four salts with nearly degenerate d orbitals Fe's Mössbauer splittings were mostly 1.6 to 3 times too large."}, "notes": ["The gradients are for atoms at rest. Vzz is the tensor's principal value of largest size. A coupling is the size of eQVzz/h, for the isotope's tabulated quadrupole moment Q (Stone, IAEA, INDC(NDS)-0833, 2021).", "Spin–orbit coupling is left out, which can move the gradients at and beside U. In our tests it moved some heavy elements' by next to nothing, and Bi's in Bi₂Se₃ by over half.", "The gradients are those of the magnetic state, whose order, uneven filling of the orbitals or slight distortion can give a site a gradient or an asymmetry that the structure's symmetry forbids. Where it makes a site's atoms differ, the largest is given. An NQR line leaves out the hyperfine field of that order, which would split it.", "The remaining notes are on the crystal's structure and ground state.", "A partly filled 5f shell has several states in r²SCAN, and a calculation can end in one that is up to 0.1 eV per atom above the lowest, with another gap and another ranking of the magnetic orders.", "The ground state's moments on uranium are the spins alone, without the orbital moments that spin–orbit coupling brings. The real moments on uranium, and their order, may be quite different, or they may vanish.", "r²SCAN puts the filled 5f levels of uranium too high and the empty ones too low, which can close a gap.", "r²SCAN+rVV10 can give a metal moments that are too large, or that the real one lacks, and can choose the wrong order."], "caution": "Some of these results are doubtful; see the notes after them.", "structure": {"cell": {"a": 3.834, "b": 12.4, "c": 8.538}, "sites": [["U", "4c", 0, 0.2456, 0.25], ["Se", "8f", 0, 0.1443, 0.5659], ["Cl", "4c", 0, 0.5903, 0.25]], "relaxed_in": "r²SCAN+rVV10", "starting_structure": "a calculated one from the Alexandria database"}, "values": {"sites": {"U": {"Vzz_1e21_V_per_m2": null}, "Se": {"Vzz_1e21_V_per_m2": 9.39, "asymmetry": 0.02}, "Cl": {"Vzz_1e21_V_per_m2": -5.99, "asymmetry": 0.23, "Vzz_axis": "along c", "isotope": "35Cl", "quadrupole_coupling_size_MHz": 11.8, "highest_NQR_line_MHz": 5.97}}}, "ground_state": {"method": "r²SCAN+rVV10", "program": "dft", "energy_above_hull_meV_per_atom": 126, "magnetic_order": "antiferromagnetic", "kind_of_order_is_decided_in_this_method": false}, "notes_on_the_results": {"notes": ["In 10²¹ V/m², Vzz comes out as −21.9 (asymmetry 0.23) at U. That isn't given as a value, since the f shell may be partly filled, and this calculation can't be relied on for which of its orbitals are filled.", "By Löwdin's projections, Cl's p orbital along the axis of Vzz holds 1.81 electrons, and the two across it 1.71 each on average. These counts move charge from anions to cations, so they compare only between sites with like neighbours, and to about 0.03 electron. In our tests an imbalance of under 0.2 electron followed the gradient poorly.", "At Se, a coarser mesh of k-points may change the gradient by up to a quarter, or by 0.04 × 10²¹ V/m² where it is small.", "The remaining notes are on the crystal's structure and ground state.", "The magnetic order is undecided, since the lowest states are too close to rank with confidence."]}, "run_times": {"this_property": ["r²SCAN+rVV10 single point with electric field gradients, 2 runs (16 atoms, spin-polarised): 44 s (216 k-points) and 65 s (468 k-points) on 16 vCPUs (AMD EPYC).", "r²SCAN+rVV10 single point (16 atoms, 216 k-points, spin-polarised): 2.5 min on 16 vCPUs (Intel Xeon).", "Together these used 69 vCPU-minutes."]}}